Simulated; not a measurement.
{"formula": "InAsSe3", "space_group": "Cmc2_1", "property": "point defect", "of": {"defect": "Fe on As's site"}, "method": {"name": "HSE06 supercell at one k-point, with the atoms held where r²SCAN+rVV10 left them after a search in PBEsol, and corrected for its size", "program": "VASP 6.6.1, with our DFT code for the band gap and the permittivities, and pydefect 0.10.1 for the correction", "known_error": "Twelve levels of V to Ni in five semiconductors, none an oxide or halide, lay 0.2 eV too near the valence band on average and up to 0.75."}, "notes": ["Charges from +3 to −3 were calculated, in a supercell of 50 atoms whose images lie 10.1 Å apart. There, at one mean-value k-point, away from Γ, VASP relaxed 36 defect structures with PBEsol, and then, with r²SCAN+rVV10, the best at each charge that the defect held. A relaxation stops, often at its first step in the second functional, once it is predicted to gain under 4 meV more in the first or 8 meV in the second, and that gain is counted. One that runs out of steps may have up to 50 meV left. The size correction (after Kumagai and Oba) uses a static permittivity of 11 to 65 by axis.", "VASP then ran HSE06 on five of the defect's structures and on the perfect cell, with the atoms held. Those are the states that were stable in r²SCAN or might become so, with any other spin that lay lowest in PBEsol but that neither of the two could hold, and the hybrid hasn't tested any other charge. The valence-band top is the perfect cell's highest level, moved by r²SCAN's step from its k-point to the true top, and the gap of 1.2 eV is HSE06's by our DFT code.", "Where Fe has a partly filled d or f shell, its levels are less sure, since its structures and spins come from semilocal functionals, and a hybrid too can misplace such a shell.", "Only the nearest neighbours are listed, so longer bonds may be left out."], "caution": "Some of these results are doubtful; see the notes after them.", "structure": {"cell": {"a": 3.855, "b": 19.414, "c": 6.598}, "sites": [["In", "4a", 0, 0.162, 0], ["As", "4a", 0, 0.3522, 0.0001], ["Se", "4a", 0, 0.0791, 0.3424], ["Se", "4a", 0, 0.2502, 0.6535], ["Se", "4a", 0, 0.4164, 0.3236]], "relaxed_in": "r²SCAN+rVV10", "starting_structure": "a calculated one from the Alexandria database"}, "values": {"host_band_gap_eV": 1.22, "stable_charges": [0, -1], "transition_levels": [{"charges": "0/-1", "above_valence_band_eV": 0.17, "below_conduction_band_eV": 1.05}]}, "ground_state": {"method": "r²SCAN+rVV10", "program": "our DFT code", "energy_above_hull_meV_per_atom": 4, "magnetic_order": "none"}, "notes_on_the_results": {"notes": ["As the Fermi level rises through the gap, the defect's charge goes from 0 to −1. (0/−1) lies 0.17 eV above the valence-band top and 1.05 eV below the conduction-band bottom. No positive state was found to be stable in the gap (though the crossing (+1/0) lies only 0.23 eV inside the valence band).", "Counting from the valence-band top, the study from r²SCAN+rVV10's energies, in the same gap, has (0/−1) at 0.50 eV.", "At a charge of −1, with four unpaired electrons and 94% of the atoms' spin on one Fe, it has 6 Se at 2.53 to 2.91 Å, where As had 5 Se at 2.47 to 2.95 Å. At a charge of 0, with five unpaired electrons and 85% of the atoms' spin on one Fe, it has 6 Se at 2.44 to 2.88 Å, where As had 5 Se at 2.47 to 2.95 Å.", "In HSE06 some of the charge is in a band at a charge of +2, so that state is left out.", "At a charge of +1, HSE06 leaves a force of 0.8 eV/Å, net of any in the perfect cell, on an atom of a localised state that misses being stable by 0.23 eV, so that state might gain up to some tenths of an eV by relaxing.", "The remaining notes are on the crystal's structure and ground state.", "The crystal's relaxation moved far from the starting structure.", "At its size, the gap in r²SCAN+rVV10 is typically 20 to 40% too narrow, by our tests, and can be under half the real one."]}, "run_times": {"this_property": ["Our DFT code, r²SCAN single point, 2 runs (10 atoms): 11 s (36 k-points) and 25 s (144 k-points) on 4 vCPUs (AMD EPYC).", "Our DFT code, r²SCAN single point with band energies, 3 runs (10 atoms, 36 k-points): from 12 s (bands at 35 k-points) to 18 s (bands at 66 k-points) on 4 vCPUs (AMD EPYC), summing to 42 s.", "Our DFT code, HSE06 single point with band energies (10 atoms, 80 k-points, bands at 6 k-points): 5.1 min on 16 vCPUs (Intel Xeon).", "Our DFT code, r²SCAN single point with band energies (10 atoms, 135 k-points, bands at 4 k-points): 14 s on 4 vCPUs (Intel Xeon).", "Our DFT code, r²SCAN DFPT Γ-point phonons, permittivity and Born charges with their ground state (10 atoms, 135 k-points, 600-point k-mesh for the density and further k-points of its own for the field's response): 2.2 min on 16 vCPUs (Intel Xeon).", "pydefect, finite-size charge corrections, 45 runs: 2 to 4 s each on 4 vCPUs, summing to 1.9 min.", "Its runs, timed or not, include those on the perfect crystal, and the semilocal search for the defect's structures."]}}